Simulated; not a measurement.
{"formula": "NH4B5O6(OH)4·2H2O", "space_group": "Aea2", "property": "orbital make-up of the electronic states", "method": {"name": "r²SCAN+rVV10, with Löwdin's projections of the states", "program": "our DFT code", "known_error": "In our tests on 61 crystals, our DFT code and VASP agreed within 0.05 eV on a centre and 1 point on a share nine times in ten, but another choice of orbitals often changes a share by 10 to 60% of itself, and typically moves a centre by 0.1 eV, or by 0.3 for an early metal's d and 0.7 for a metal's p."}, "notes": ["Our DFT code projects the states on free atoms' orbitals, made orthogonal by Löwdin's method, and our own script averages over energy, so counts and shares are approximate.", "A shell's centre is the mean energy of the middle 80% of its filled states, over all its element's atoms, and its marks are the means around their 10% and 90% points. Its count includes its share of the bonds, so a formally empty shell has one too.", "What a shell has below the lowest energy that is counted, as in the 2s bands of N, O and F, is left out, so its count can be short.", "Energies are from the valence-band top, and states are counted down to −12 eV. A shell may have gaps between its marks, so its centre is a mean and needn't be a level. Weight in a distant band can pull a mark far out, and the centre too.", "The shares of the highest filled and the lowest empty state are means over any states that are degenerate with them. Those within 0.3 eV can differ, since a flatter band nearby can outweigh that state.", "The remaining notes are on the crystal's structure and ground state.", "In a crystal of molecules, the gap in r²SCAN+rVV10 was typically 35 to 45% narrower than by G₀W₀ in our tests."], "caution": "Some of these results are doubtful; see the notes after them.", "structure": {"cell": {"a": 11.253, "b": 10.88, "c": 8.966}, "sites": [["N", "4a", 0, 0, -0.0058], ["H", "8b", -0.0004, 0.2378, 0.2716], ["H", "8b", 0.0134, 0.1457, 0.6676], ["H", "8b", 0.0273, 0.4298, 0.4252], ["H", "8b", 0.0694, 0.0301, 0.0585], ["H", "8b", 0.1755, 0.3223, 0.2345], ["H", "8b", 0.2463, 0.1741, 0.6601], ["B", "4a", 0, 0, 0.4158], ["B", "8b", 0.1825, 0.3992, 0.8188], ["B", "8b", 0.2025, 0.0472, 0.5117], ["O", "8b", 0.0296, 0.3211, 0.2539], ["O", "8b", 0.0623, 0.4105, 0.8204], ["O", "8b", 0.0834, 0.0674, 0.5128], ["O", "8b", 0.2204, 0.1034, 0.1067], ["O", "8b", 0.2364, 0.3181, 0.7245], ["O", "8b", 0.2461, 0.4662, 0.4131]], "relaxed_in": "r²SCAN+rVV10", "starting_structure": "a measured one from the Crystallography Open Database"}, "values": {"filled_shells": {"N 2p": {"electrons_per_atom": 4.2, "centre_eV": -6.14, "lower_mark_eV": -6.5, "upper_mark_eV": -4.2}, "H 1s": {"electrons_per_atom": 0.4, "centre_eV": -6.15, "lower_mark_eV": -7.3, "upper_mark_eV": -4.0}, "B 2p": {"electrons_per_atom": 1.1, "centre_eV": -4.44, "lower_mark_eV": -7.2, "upper_mark_eV": -2.0}, "O 2p": {"electrons_per_atom": 4.9, "centre_eV": -2.78, "lower_mark_eV": -7.0, "upper_mark_eV": -0.5}}, "shares_within_0.3_eV_of_the_valence_band_top_percent": {"O 2p": 98, "B 2p": 1, "the rest": 1}, "shares_within_0.3_eV_of_the_conduction_band_bottom_percent": {"H 1s": 40, "B 2p": 2, "O 2p": 2, "the rest": 56}, "shares_of_the_highest_filled_state_percent": {"O 2p": 98, "B 2p": 1, "the rest": 1}, "shares_of_the_lowest_empty_state_percent": {"H 1s": 42, "O 2p": 1, "B 2p": 1, "the rest": 56}}, "ground_state": {"method": "r²SCAN+rVV10", "program": "our DFT code", "energy_above_hull_meV_per_atom": 4, "magnetic_order": "none"}, "notes_on_the_results": {"notes": ["The rest of the states lies in shells that aren't named, such as most elements' outer s, or in no orbital, as between the atoms. At the conduction-band bottom it is so large that the named shells are a poor description."]}, "run_times": {"this_property": ["Our DFT code, r²SCAN+rVV10 single point with density of states (60 atoms, 48 k-points, 320-point k-mesh for the density of states): 87 s on 16 vCPUs (AMD EPYC)."]}}